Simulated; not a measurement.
{"formula": "Sr4AgN", "space_group": "P2_1/c", "property": "electric field gradients and quadrupole couplings", "method": {"name": "r²SCAN", "program": "dft", "known_error": "In our tests on 74 crystals, 83 quadrupole couplings of various elements lay typically 10% from the measured ones, and within 25% four times in five, though small ones can be far off."}, "notes": ["The gradients are for atoms at rest. Vzz is the tensor's principal value of largest size. A coupling is the size of eQVzz/h, for the isotope's tabulated quadrupole moment Q (Stone, IAEA, INDC(NDS)-0833, 2021). A site's number counts its element's sites in the structure's order."], "caution": "Some of these results are doubtful; see the notes after them.", "values": {"sites": {"Sr1": {"Vzz_1e21_V_per_m2": -18.0, "asymmetry": 0.21, "isotope": "87Sr", "quadrupole_coupling_size_MHz": 133, "highest_NQR_line_MHz": 22.0}, "Sr2": {"Vzz_1e21_V_per_m2": -11.9, "asymmetry": 0.18, "isotope": "87Sr", "quadrupole_coupling_size_MHz": 87.6, "highest_NQR_line_MHz": 14.6}, "Sr3": {"Vzz_1e21_V_per_m2": -11.8, "asymmetry": 0.14, "isotope": "87Sr", "quadrupole_coupling_size_MHz": 87.4, "highest_NQR_line_MHz": 14.5}, "Sr4": {"Vzz_1e21_V_per_m2": -11.6, "asymmetry": 0.48, "isotope": "87Sr", "quadrupole_coupling_size_MHz": 85.4, "highest_NQR_line_MHz": 14.0}, "Ag": {"Vzz_1e21_V_per_m2": -5.63, "asymmetry": 0.69}, "N": {"Vzz_1e21_V_per_m2": -0.71, "asymmetry": 0.96, "Vzz_axis": "at 15° to its shortest bond (to Sr)", "isotope": "14N", "quadrupole_coupling_size_MHz": 0.349, "highest_NQR_line_MHz": 0.345}}}, "structure": {"cell": {"a": 7.401, "b": 11.865, "c": 10.635, "beta": 111.46}, "sites": [["Sr", "4e", 0.093, 0.2263, 0.1463], ["Sr", "4e", 0.2421, 0.069, 0.4531], ["Sr", "4e", 0.2466, 0.0756, 0.9164], ["Sr", "4e", 0.2779, 0.7527, 0.1974], ["Ag", "4e", 0.4581, 0.4875, 0.7391], ["N", "4e", 0.0755, 0.2474, 0.3913]], "relaxed_in": "r²SCAN", "starting_structure": "a calculated one from the Alexandria database"}, "ground_state": {"method": "r²SCAN", "program": "dft", "energy_above_hull_meV_per_atom": 106, "magnetic_order": "none"}, "notes_on_the_results": {"notes": ["By Löwdin's projections, N's p orbital along the axis of Vzz holds 1.42 electrons, and the two across it 1.40 each on average. These counts move charge from anions to cations, so they compare only between sites with like neighbours, and to about 0.03 electron. In our tests an imbalance of under 0.2 electron followed the gradient poorly.", "At Sr1, Sr2, Sr3, Sr4 and Ag, a coarser mesh of k-points may change the gradient by up to a quarter, or by 0.04 × 10²¹ V/m² where it is small.", "Where the asymmetry is near 1, Vzz's sign and axis say little.", "The remaining notes are on the crystal's structure and ground state.", "The crystal's relaxation moved far from the starting structure."]}, "run_times": {"this_property": ["r²SCAN single point with electric field gradients, 2 runs (24 atoms): 19 s (120 k-points) and 79 s (240 k-points) on 16 vCPUs.", "r²SCAN single point (24 atoms, 120 k-points): 73 s on 16 vCPUs (Intel Xeon).", "Together these used 46 vCPU-minutes."]}}